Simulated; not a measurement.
{"formula": "K4HfTe4", "space_group": "P4_2/nmc", "property": "Bader charges", "method": {"name": "r²SCAN+rVV10, with Bader's analysis of the density", "program": "our DFT code", "known_error": "In our tests on over 100 crystals, our DFT code's and VASP's mean charges of an element differed by 0.01 e in the median, and by about 0.3 e at most, in perchlorates, where our DFT code's match a calculation with all the electrons."}, "notes": ["A Bader charge is not an oxidation state: in a salt it's usually smaller, and in an alloy it also counts how the atoms share the space.", "Our own script averages the atoms' charges, and gives any maximum of the density on a bond between two like atoms of a non-metal or metalloid to those atoms.", "The values leave out spin–orbit coupling.", "The remaining notes are on the crystal's structure and ground state.", "The gap in r²SCAN+rVV10 is typically 20 to 30% too narrow, by our tests."], "values": {"mean_charges_e": {"K": 0.8, "Hf": 1.71, "Te": -1.23}, "mean_basin_volumes_Å3": {"K": 24.3, "Hf": 17.2, "Te": 63.4}}, "structure": {"origin_choice": 2, "cell": {"a": 9.914, "c": 7.523}, "sites": [["K", "8g", 0.25, 0.0252, 0.5834], ["Hf", "2a", 0.75, 0.25, 0.75], ["Te", "8g", 0.25, 0.5244, 0.0464]], "relaxed_in": "r²SCAN+rVV10", "starting_structure": "a calculated one from the Alexandria database"}, "ground_state": {"method": "r²SCAN+rVV10", "program": "our DFT code", "energy_above_hull_meV_per_atom": 0, "magnetic_order": "none"}, "run_times": {"this_property": ["Our DFT code, r²SCAN+rVV10 single point with Bader charges (18 atoms, 54 k-points): 73 s on 4 vCPUs (Intel Xeon)."]}}